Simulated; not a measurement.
{"formula": "Cs2K4Mg2O5", "space_group": "C2/m", "property": "electric field gradients and quadrupole couplings", "method": {"name": "r²SCAN", "program": "dft", "known_error": "In our tests on 74 crystals, 83 quadrupole couplings of various elements lay typically 10% from the measured ones, and within 25% four times in five, though small ones can be far off."}, "notes": ["The gradients are for atoms at rest. Vzz is the tensor's principal value of largest size. A coupling is the size of eQVzz/h, for the isotope's tabulated quadrupole moment Q (Stone, IAEA, INDC(NDS)-0833, 2021). A site's number counts its element's sites in the structure's order.", "The remaining notes are on the crystal's structure and ground state.", "The gap in r²SCAN is typically 20 to 30% too narrow, by our tests."], "values": {"sites": {"Cs": {"Vzz_1e21_V_per_m2": -8.95, "asymmetry": 0.38, "isotope": "133Cs", "quadrupole_coupling_size_MHz": 0.742, "highest_NQR_line_MHz": 0.157}, "K1": {"Vzz_1e21_V_per_m2": 1.96, "asymmetry": 0.49, "isotope": "39K", "quadrupole_coupling_size_MHz": 2.85, "highest_NQR_line_MHz": 1.48}, "K2": {"Vzz_1e21_V_per_m2": 2.21, "asymmetry": 0.67, "isotope": "39K", "quadrupole_coupling_size_MHz": 3.22, "highest_NQR_line_MHz": 1.72}, "Mg": {"Vzz_1e21_V_per_m2": 6.59, "asymmetry": 0.16, "Vzz_axis": "at 90° to its shortest bond (to O)", "isotope": "25Mg", "quadrupole_coupling_size_MHz": 31.7, "highest_NQR_line_MHz": 9.47}, "O1": {"Vzz_1e21_V_per_m2": -1.59, "asymmetry": 0.61, "isotope": "17O", "quadrupole_coupling_size_MHz": 0.987, "highest_NQR_line_MHz": 0.279}, "O2": {"Vzz_1e21_V_per_m2": 1.4, "asymmetry": 0.62, "isotope": "17O", "quadrupole_coupling_size_MHz": 0.864, "highest_NQR_line_MHz": 0.243}}}, "structure": {"cell": {"a": 6.942, "b": 11.689, "c": 6.93, "beta": 91.21}, "sites": [["Cs", "4i", 0.3262, 0, 0.3099], ["K", "4g", 0, 0.2362, 0], ["K", "4h", 0, 0.2295, 0.5], ["Mg", "4i", 0.1983, 0, 0.8155], ["O", "2a", 0, 0, 0], ["O", "8j", 0.205, 0.3585, 0.2729]], "relaxed_in": "r²SCAN", "starting_structure": "a calculated one from the Open Quantum Materials Database"}, "ground_state": {"method": "r²SCAN", "program": "dft", "energy_above_hull_meV_per_atom": 63, "magnetic_order": "none"}, "run_times": {"this_property": ["r²SCAN single point with electric field gradients (13 atoms, 128 k-points): 22 s on 4 vCPUs (Intel Xeon)."]}}